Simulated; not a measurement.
{"formula": "Ra2GdAg5S6", "space_group": "C2/m", "property": "refractive index and optical absorption", "method": {"name": "r²SCAN by independent particles, moved to HSE06's gap, without excitons, local fields, phonons or spin–orbit coupling", "program": "dft", "known_error": "We have no test on magnets, and in our tests on 54 other crystals with direct gaps over 1.2 eV, it missed the refractive index measured below the gap by 3% on average."}, "notes": ["In a magnet one shift for all transitions is crude, and those within an ion's own shell, which colour many such crystals, are missing. r²SCAN misplaces the f levels of Gd, so the transitions from or to them are unreliable.", "The onsets share the error of HSE06's gap. In our tests on 80 compounds of Cu or Ag, HSE06 missed the measured gap by 0.35 eV on average, and was usually too narrow.", "The remaining notes are on the crystal's structure and ground state.", "Nearly all the compounds of Ra from which the hull is built are copies of like elements' compounds, so a missing competing phase is likelier than usual.", "The gap in r²SCAN is typically 20 to 30% too narrow, by our tests.", "r²SCAN can choose the wrong magnetic order, or give one to a crystal that really has none."], "values": {"refractive_index_at_long_wavelengths": 2.5, "electronic_permittivity": 6.23, "refractive_index_at_589_nm": 2.69, "refractive_index_at_589_nm_by_polarisation": {"at 26° from a": 2.66, "along b": 2.67, "at 31° from c": 2.74}, "birefringence_at_long_wavelengths": 0.077, "birefringence_at_589_nm": 0.081, "abbe_number": null, "onset_of_direct_absorption_at_1_per_μm_eV": 2.55, "onset_above_band_gap_eV": 0.25, "onset_of_direct_absorption_at_10_per_μm_eV": 3.19, "direct_absorption_at_589_nm_per_μm": 0, "efficiency_of_an_ideal_solar_cell_0.5_μm_thick_by_direct_absorption_percent": 12.4}, "structure": {"cell": {"a": 14.159, "b": 4.266, "c": 11.206, "beta": 94.17}, "sites": [["Ag", "2a", 0, 0, 0], ["Ag", "4i", 0.0219, 0, 0.2528], ["Ag", "4i", 0.3614, 0, 0.0412], ["Ra", "4i", 0.2514, 0, 0.7091], ["Gd", "2d", 0, 0.5, 0.5], ["S", "4i", 0.1244, 0, 0.4524], ["S", "4i", 0.1582, 0, 0.0927], ["S", "4i", 0.4193, 0, 0.2641]], "relaxed_in": "r²SCAN", "starting_structure": "a guess, made by putting other elements into another crystal's structure, with its cell estimated from like compounds, by learned potentials and a fit to DFT's volumes"}, "ground_state": {"method": "r²SCAN", "program": "dft", "energy_above_hull_meV_per_atom": 0, "magnetic_order": "antiferromagnetic"}, "notes_on_the_results": {"notes": ["Every transition is moved up by 0.55 eV, which makes the least direct gap 2.30 eV, as in HSE06. That is also its band gap.", "The transition across r²SCAN's least direct gap is allowed: its Kane energy 2|p|²/m is 1.01 eV, as a mean over polarisations.", "Some polarisation reaches 1 per μm at 2.33 eV, and at 2.68 eV all of them do, a spread of 0.35 eV. The first polarisation lies along b and the last at 33° from a, 90° apart.", "Up to 9 eV, the mean ε₂, smoothed by 0.1 eV, has peaks of 9.0 at 5.0 eV and 7.2 at 7.3 eV.", "The mean index rises by 0.2014 from 656 to 486 nm, for an Abbe number of 8.4, which doesn't count, since the crystal absorbs at or near those wavelengths.", "Sunlight (AM1.5G) offers 8.9 mA/cm² above the band gap of 2.30 eV, of which a film 500 nm thick on a mirror, with no reflection at its front, absorbs 6.7. With only the radiative loss of a perfect absorber with that gap, a film's efficiency would be 12.4%."]}, "run_times": {"this_property": ["HSE06 single point with band energies (28 atoms, 8 k-points, bands at 3 k-points, spin-polarised): 1.8 min on 32 vCPUs (Intel Xeon).", "r²SCAN single point with independent-particle optics, 2 runs (28 atoms, 72 k-points, spin-polarised): 4.2 min (1 k-point for the optics, 92 empty bands) and 2.9 h (168 empty bands, k·p interpolation between the k-points) on 16 vCPUs (Intel Xeon).", "Together these used 49 vCPU-hours."]}}